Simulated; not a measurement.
{"formula": "AgBiTeSe", "space_group": "P6_3mc", "property": "spin–orbit splittings at the band edges", "method": {"name": "r²SCAN with spin–orbit coupling", "program": "dft", "known_error": "In our tests on 11 semiconductors with no atom heavier than tellurium, r²SCAN's split-off energies were typically 5% under the measured ones (in Carrier and Wei, arXiv:cond-mat/0403409), while its gaps are usually too narrow, and its spin splittings have had only one test against measurement (Sakano et al., arXiv:1205.3005)."}, "notes": ["The bands, and so the gap, were made self-consistent with spin–orbit coupling, with no atom moved.", "The remaining notes are on the crystal's structure and ground state.", "The ground state's two gaps alone don't show whether spin–orbit coupling has inverted the bands.", "r²SCAN+rVV10 puts Cu's and Ag's filled d levels too high, so such a compound's gap is typically 0.6 to 1.1 eV too narrow, and can close.", "With spin–orbit coupling a gap in r²SCAN+rVV10 is usually too narrow, unless the bands are inverted, so it needn't be nearer the real one than the gap without."], "caution": "Some of these results are doubtful; see the notes after them.", "structure": {"cell": {"a": 4.369, "c": 14.462}, "sites": [["Ag", "2a", 0, 0, 0], ["Bi", "2b", "1/3", "2/3", 0.2229], ["Te", "2b", "1/3", "2/3", 0.5858], ["Se", "2a", 0, 0, 0.3213]], "relaxed_in": "r²SCAN+rVV10", "starting_structure": "a calculated one from the Alexandria database"}, "values": {"r²SCAN_gap_without_the_coupling_eV": 1.06, "r²SCAN_gap_with_the_coupling_eV": 0.32, "valence_top_at": "Γ", "conduction_bottom_at": "Γ", "valence_spin_splitting_meV": 0, "valence_spin_splitting_coefficient_α_eV_Å": "under 0.05", "conduction_spin_splitting_meV": 0, "conduction_spin_splitting_coefficient_α_eV_Å": "under 0.05"}, "ground_state": {"method": "r²SCAN+rVV10", "program": "dft", "energy_above_hull_meV_per_atom": 42, "magnetic_order": "none"}, "notes_on_the_results": {"notes": ["In so narrow a gap the coupling may have inverted the bands, which this calculation doesn't check.", "Without the coupling, neither edge is a threefold level that lies clear of the other bands, so no split-off energy is given.", "Spins at the valence edge: the band's two branches lie within 1 meV of each other. Near Γ they have no splitting that is linear in k, or one with a coefficient under 0.05 eV Å.", "Spins at the conduction edge: the band's two branches lie within 1 meV of each other. Near Γ they have no splitting that is linear in k, or one with a coefficient under 0.05 eV Å."]}, "run_times": {"this_property": ["r²SCAN single point, 2 runs (8 atoms): 8 s (54 k-points) and 13 s (243 k-points) on 4 vCPUs (AMD EPYC).", "r²SCAN single point with band energies, 2 runs (8 atoms, 54 k-points): 13 s (bands at 14 k-points) and 21 s (bands at 46 k-points) on 4 vCPUs (AMD EPYC).", "r²SCAN+SOC single point with band energies (8 atoms, 54 k-points, with a search for the band edges over many further k-points): 25 s on 16 vCPUs (AMD EPYC).", "Together these used 10 vCPU-minutes."]}}